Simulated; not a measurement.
{"formula": "CeMg2Ni9", "space_group": "R-3m", "property": "plasma frequency and Fermi velocity", "method": {"name": "r²SCAN", "program": "The DFT code and BoltzTraP2 26.3.1", "known_error": "In our tests on 28 metals, its plasma frequencies missed the measured ones by 13% in the median and were mostly too high, most of all in the magnets Fe and FeSn, at 1.7 and 2.6 times the measured."}, "notes": ["BoltzTraP2 interpolated the bands from 1030 irreducible k-points. The sums over the Fermi surface are at 300 K, without spin–orbit coupling. The plasma frequency is Drude's, unscreened. All electrons are taken to have one mean free path λ, which isn't calculated. Correlations that make electrons heavier are left out.", "These are the figures of the magnetic order that is given, and can change much with that order.", "Where Ce's 4f states lie at the Fermi level, their correlation can make the real velocity and plasma frequency far lower.", "The remaining notes are on the crystal's structure and ground state.", "r²SCAN leaves the 4f electron of trivalent Ce at the Fermi level, which can make an insulator a metal. A partly filled 4f shell has several states in r²SCAN, and a calculation can end in one that is up to 0.1 eV per atom above the lowest."], "caution": "The crystal's structure or ground state is in some doubt; see the notes after the results.", "values": {"plasma_frequency_eV": 2.54, "rms_fermi_velocity_1e5_m_per_s": 2.12, "resistivity_times_mean_free_path_1e-16_ohm_m2": 19.3, "lowest_plasma_frequency_eV": 2.11, "highest_plasma_frequency_eV": 2.73, "resistivity_times_mean_free_path_along_best_axis_1e-16_ohm_m2": 17.8, "resistivity_times_mean_free_path_along_worst_axis_1e-16_ohm_m2": 23.3, "spin_polarisation_of_current_percent": 29}, "structure": {"cell": {"a": 4.812, "c": 23.494}, "sites": [["Ce", "3a", 0, 0, 0], ["Mg", "6c", 0, 0, 0.1447], ["Ni", "3b", 0, 0, 0.5], ["Ni", "6c", 0, 0, 0.3341], ["Ni", "18h", 0.1651, 0.8349, 0.2486]], "relaxed_in": "r²SCAN", "starting_structure": "a calculated one from the Materials Project"}, "ground_state": {"method": "r²SCAN", "program": "dft", "energy_above_hull_meV_per_atom": 0, "magnetic_order": "ferrimagnetic"}, "notes_on_the_results": {"notes": ["The plasma frequency is 2.73 eV in the ab plane and 2.11 along c, with a root mean square of 2.54.", "The resistivity times λ is 17.8 × 10⁻¹⁶ Ω m² in the ab plane and 23.3 along c, with a harmonic mean of 19.3.", "The mean plasma frequency is 2.04 eV for the majority spin and 1.52 eV for the minority spin, which add in squares. In these sums the two spins have 0.17 and 0.55 states per eV and atom, with root-mean-square velocities of 3.53 and 1.45 × 10⁵ m/s. With one relaxation time, the current's spin polarisation is 29%, in favour of the majority spin.", "The remaining notes are on the crystal's structure and ground state.", "DFT often gives a metal weak moments that the real one lacks, so this one's may not be real."]}, "run_times": {"this_property": ["r²SCAN single point with band energies, 9 runs (12 atoms, 500 k-points, spin-polarised): from 36 s (bands at 58 k-points) to 77 s (bands at 320 k-points) on 16 vCPUs (AMD EPYC), summing to 8.6 min.", "BoltzTraP2, band interpolation and Boltzmann transport, 4 runs (12 atoms): from 6 s (21 bands, 58 irreducible k-points) to 11 s (22 bands, 1,030 irreducible k-points) on 4 vCPUs (Intel Xeon), summing to 31 s.", "Together these used 2.3 vCPU-hours."]}}